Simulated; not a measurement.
{"series": "Fluorite oxides with 1 Sr on cation sites and 1 anion vacancy, in a cell of 32 formula units, stress-free", "what_changes": "the host", "about": "These values are gathered from the members' own records, and the series may have further members that aren't given here. A pair of members is compared in the methods that have both. The methods disagree on it if two put it in opposite orders, each by more than any stated margin, and it's otherwise too close to tell if one is within that margin. Signs are counted likewise. A percentage is null where the mean size is within the margin. Agreement between methods doesn't show that they're right.", "quantities": [{"quantity": "the monoclinic (P2₁/c) phase's energy over the polar phase's, in meV per formula unit", "methods_and_checks": ["DFT, from structures that the learned potential PET-MAD proposed. Each semilocal functional has its own relaxations, and any other method is a single point on those of r²SCAN+rVV10. The nearest checks against measurements follow, for r²SCAN+rVV10. The tetragonal phase's energy over the monoclinic's at 0 K, against the heats of that change in hot HfO2 and ZrO2: 28% too high on 2 values (mark 30%); the change is 98% off. This missed our marks. Whether the dopants with which one lab found a high remanent polarisation (Y, La, Sr, Ba, Nd, Sm and Er) favour polar over monoclinic HfO2, at 6.25%, more than those with a low one (Al, Ga, In, Mg, Co and Ni): 42 of 42 pairs go the right way. This met our marks. The order within either group wasn't tested. Which way HfO2's phases move with more Y, Sr, Ba, Mg or Ce, against experiment: 5 of 6 go the right way. This met our marks. The wrong one is Mg's."], "members": [{"member": "Hf0.5Zr0.5O2", "r²SCAN+rVV10": -25.2, "r²SCAN": -41.7, "PBEsol": -42.2, "LDA": -29.7, "HSE06": -52.4}, {"member": "HfO2", "r²SCAN+rVV10": -31.2, "r²SCAN": -48.2, "PBEsol": -47.4, "LDA": -35.7, "HSE06": -57.0}, {"member": "ZrO2", "r²SCAN+rVV10": -22.3, "r²SCAN": -38.0, "PBEsol": -40.0, "LDA": -26.7, "HSE06": -50.2}, {"member": "Hf0.75Zr0.25O2", "r²SCAN+rVV10": -28.0, "r²SCAN": -44.7, "PBEsol": -44.3, "LDA": -32.6, "HSE06": -53.7}, {"member": "Hf0.25Zr0.75O2", "r²SCAN+rVV10": -23.8, "r²SCAN": -39.7, "PBEsol": -41.2, "LDA": -28.2, "HSE06": -51.5}], "agreement": {"margin": 2.0, "all methods": {"on_each_member's_sign": {"agree": 5, "disagree": 0}, "on_each_pair's_order": {"agree": 7, "disagree": 0, "too_close_to_tell": 3}}, "r²SCAN against r²SCAN+rVV10": {"on_each_member's_sign": {"agree": 5, "disagree": 0}, "on_each_pair's_order": {"agree": 8, "disagree": 0, "too_close_to_tell": 2}, "mean_difference": -16.4, "mean_absolute_difference_as_percent_of_the_mean_size": 62.7, "mean_absolute_difference_in_changes_between_members_as_percent_of_their_mean_size": 15.5}, "PBEsol against r²SCAN+rVV10": {"on_each_member's_sign": {"agree": 5, "disagree": 0}, "on_each_pair's_order": {"agree": 8, "disagree": 0, "too_close_to_tell": 2}, "mean_difference": -16.9, "mean_absolute_difference_as_percent_of_the_mean_size": 64.8, "mean_absolute_difference_in_changes_between_members_as_percent_of_their_mean_size": 18.6}, "LDA against r²SCAN+rVV10": {"on_each_member's_sign": {"agree": 5, "disagree": 0}, "on_each_pair's_order": {"agree": 8, "disagree": 0, "too_close_to_tell": 2}, "mean_difference": -4.48, "mean_absolute_difference_as_percent_of_the_mean_size": 17.2, "mean_absolute_difference_in_changes_between_members_as_percent_of_their_mean_size": 2.3}, "HSE06 against r²SCAN+rVV10": {"on_each_member's_sign": {"agree": 5, "disagree": 0}, "on_each_pair's_order": {"agree": 7, "disagree": 0, "too_close_to_tell": 3}, "mean_difference": -26.9, "mean_absolute_difference_as_percent_of_the_mean_size": 102.9, "mean_absolute_difference_in_changes_between_members_as_percent_of_their_mean_size": 28.6}}}, {"quantity": "the tetragonal (P4₂/nmc) phase's energy over the polar phase's, in meV per formula unit", "methods_and_checks": ["DFT, from structures that the learned potential PET-MAD proposed. Each semilocal functional has its own relaxations, and any other method is a single point on those of r²SCAN+rVV10. The nearest checks against measurements follow, for r²SCAN+rVV10. The tetragonal phase's energy over the monoclinic's at 0 K, against the heats of that change in hot HfO2 and ZrO2: 28% too high on 2 values (mark 30%); the change is 98% off. This missed our marks. Whether the dopants with which one lab found a high remanent polarisation (Y, La, Sr, Ba, Nd, Sm and Er) favour polar over monoclinic HfO2, at 6.25%, more than those with a low one (Al, Ga, In, Mg, Co and Ni): 42 of 42 pairs go the right way. This met our marks. The order within either group wasn't tested. Which way HfO2's phases move with more Y, Sr, Ba, Mg or Ce, against experiment: 5 of 6 go the right way. This met our marks. The wrong one is Mg's."], "members": [{"member": "Hf0.5Zr0.5O2", "note": "Its own record lists a doubt. The cell that is listed as tetragonal is so only on average. It has distorted with the cell's own period, and only 52% of the Hf and Zr that could have eight bonds keep them. An undistorted tetragonal phase would lie higher.", "r²SCAN+rVV10": 36.6, "r²SCAN": 34.6, "PBEsol": 30.8, "LDA": 24.7, "HSE06": 35.1}, {"member": "HfO2", "note": "Its own record lists a doubt. The cell that is listed as tetragonal is so only on average. It has distorted with the cell's own period, and only 33% of the Hf and Zr that could have eight bonds keep them. An undistorted tetragonal phase would lie higher.", "r²SCAN+rVV10": 44.7, "r²SCAN": 43.6, "PBEsol": 39.4, "LDA": 37.6, "HSE06": 38.4}, {"member": "ZrO2", "r²SCAN+rVV10": 18.5, "r²SCAN": 22.3, "PBEsol": 17.6, "LDA": 1.7, "HSE06": 22.7}, {"member": "Hf0.75Zr0.25O2", "note": "Its own record lists a doubt. The cell that is listed as tetragonal is so only on average. It has distorted with the cell's own period, and only 33% of the Hf and Zr that could have eight bonds keep them. An undistorted tetragonal phase would lie higher.", "r²SCAN+rVV10": 32.5, "r²SCAN": 34.7, "PBEsol": 29.6, "LDA": 21.9, "HSE06": 33.6}, {"member": "Hf0.25Zr0.75O2", "r²SCAN+rVV10": 24.3, "r²SCAN": 27.7, "PBEsol": 22.2, "LDA": 8.7, "HSE06": 26.6}], "agreement": {"margin": 2.0, "all methods": {"on_each_member's_sign": {"agree": 4, "disagree": 0, "too_close_to_tell": 1}, "on_each_pair's_order": {"agree": 9, "disagree": 0, "too_close_to_tell": 1}}, "r²SCAN against r²SCAN+rVV10": {"on_each_member's_sign": {"agree": 5, "disagree": 0}, "on_each_pair's_order": {"agree": 9, "disagree": 0, "too_close_to_tell": 1}, "mean_difference": 1.26, "mean_absolute_difference_as_percent_of_the_mean_size": 8.0, "mean_absolute_difference_in_changes_between_members_as_percent_of_their_mean_size": 24.9}, "PBEsol against r²SCAN+rVV10": {"on_each_member's_sign": {"agree": 5, "disagree": 0}, "on_each_pair's_order": {"agree": 9, "disagree": 0, "too_close_to_tell": 1}, "mean_difference": -3.4, "mean_absolute_difference_as_percent_of_the_mean_size": 10.9, "mean_absolute_difference_in_changes_between_members_as_percent_of_their_mean_size": 20.1}, "LDA against r²SCAN+rVV10": {"on_each_member's_sign": {"agree": 4, "disagree": 0, "too_close_to_tell": 1}, "on_each_pair's_order": {"agree": 10, "disagree": 0}, "mean_difference": -12.4, "mean_absolute_difference_as_percent_of_the_mean_size": 39.6, "mean_absolute_difference_in_changes_between_members_as_percent_of_their_mean_size": 37.7}, "HSE06 against r²SCAN+rVV10": {"on_each_member's_sign": {"agree": 5, "disagree": 0}, "on_each_pair's_order": {"agree": 9, "disagree": 0, "too_close_to_tell": 1}, "mean_difference": -0.04, "mean_absolute_difference_as_percent_of_the_mean_size": 9.8, "mean_absolute_difference_in_changes_between_members_as_percent_of_their_mean_size": 38.3}}}, {"quantity": "the polar phase's gap, in eV", "methods_and_checks": ["DFT, from structures that the learned potential PET-MAD proposed. Each semilocal functional has its own relaxations, and any other method is a single point on those of r²SCAN+rVV10. The gap counts a defect's level. The nearest checks against measurements follow. The HSE06 gap, against a film of Hf0.5Zr0.5O2: 6% too high on 1 value (mark 10%). This met our marks."], "members": [{"member": "Hf0.5Zr0.5O2", "r²SCAN+rVV10": 4.05, "r²SCAN": 4.09, "PBEsol": 3.59, "LDA": 3.56, "HSE06": 5.16}, {"member": "HfO2", "r²SCAN+rVV10": 4.16, "r²SCAN": 4.22, "PBEsol": 3.68, "LDA": 3.64, "HSE06": 5.29}, {"member": "ZrO2", "r²SCAN+rVV10": 3.96, "r²SCAN": 4.0, "PBEsol": 3.52, "LDA": 3.49, "HSE06": 5.07}, {"member": "Hf0.75Zr0.25O2", "r²SCAN+rVV10": 4.0, "r²SCAN": 4.05, "PBEsol": 3.55, "LDA": 3.52, "HSE06": 5.12}, {"member": "Hf0.25Zr0.75O2", "r²SCAN+rVV10": 3.98, "r²SCAN": 4.02, "PBEsol": 3.53, "LDA": 3.5, "HSE06": 5.09}], "agreement": {"margin": 0.03, "all methods": {"on_each_member's_sign": {"agree": 5, "disagree": 0}, "on_each_pair's_order": {"agree": 7, "disagree": 0, "too_close_to_tell": 3}}, "r²SCAN against r²SCAN+rVV10": {"on_each_member's_sign": {"agree": 5, "disagree": 0}, "on_each_pair's_order": {"agree": 8, "disagree": 0, "too_close_to_tell": 2}, "mean_difference": 0.046, "mean_absolute_difference_as_percent_of_the_mean_size": 1.1, "mean_absolute_difference_in_changes_between_members_as_percent_of_their_mean_size": 10.6}, "PBEsol against r²SCAN+rVV10": {"on_each_member's_sign": {"agree": 5, "disagree": 0}, "on_each_pair's_order": {"agree": 7, "disagree": 0, "too_close_to_tell": 3}, "mean_difference": -0.456, "mean_absolute_difference_as_percent_of_the_mean_size": 11.3, "mean_absolute_difference_in_changes_between_members_as_percent_of_their_mean_size": 19.1}, "LDA against r²SCAN+rVV10": {"on_each_member's_sign": {"agree": 5, "disagree": 0}, "on_each_pair's_order": {"agree": 7, "disagree": 0, "too_close_to_tell": 3}, "mean_difference": -0.488, "mean_absolute_difference_as_percent_of_the_mean_size": 12.1, "mean_absolute_difference_in_changes_between_members_as_percent_of_their_mean_size": 23.4}, "HSE06 against r²SCAN+rVV10": {"on_each_member's_sign": {"agree": 5, "disagree": 0}, "on_each_pair's_order": {"agree": 8, "disagree": 0, "too_close_to_tell": 2}, "mean_difference": 1.12, "mean_absolute_difference_as_percent_of_the_mean_size": 27.7, "mean_absolute_difference_in_changes_between_members_as_percent_of_their_mean_size": 10.6}}}, {"quantity": "the barrier to uniform reversal by the tetragonal structure, in meV per formula unit", "methods_and_checks": ["DFT, from structures that the learned potential PET-MAD proposed. Each semilocal functional has its own relaxations, and any other method is a single point on those of r²SCAN+rVV10. A barrier is its top over the starting state, so it leaves out the larger climb from any lower structure on the way. Barriers have no measured values. The nearest checks against measurements follow, for r²SCAN+rVV10. The steepest slope of a uniform reversal's energy against its polarisation, on the route where it's least, against the coercive fields along c of (111) HfO2 films with Ce, Y or Zr: 7.7 times as large on 5 values (mark 50%). This missed our marks. Films switch by nuclei and moving walls."], "members": [{"member": "Hf0.5Zr0.5O2", "note": "Its own record lists a doubt. In r²SCAN the band by the tetragonal structure settled on another way than in r²SCAN+rVV10, so its top (59.5 meV per formula unit) isn't counted as this route's barrier.", "r²SCAN+rVV10": 55.3, "PBEsol": 52.2, "LDA": 49.0, "HSE06": 50.7}, {"member": "HfO2", "r²SCAN+rVV10": 75.8, "r²SCAN": 75.0, "PBEsol": 69.3, "LDA": 67.1, "HSE06": 68.6}, {"member": "ZrO2", "r²SCAN+rVV10": 37.8, "r²SCAN": 36.4, "PBEsol": 35.9, "LDA": 33.3, "HSE06": 34.9}, {"member": "Hf0.75Zr0.25O2", "r²SCAN+rVV10": 66.2, "r²SCAN": 65.2, "PBEsol": 60.8, "LDA": 58.2, "HSE06": 60.3}, {"member": "Hf0.25Zr0.75O2", "r²SCAN+rVV10": 45.2, "r²SCAN": 44.0, "PBEsol": 42.5, "LDA": 39.5, "HSE06": 41.4}], "agreement": {"margin": 2.0, "all methods": {"on_each_member's_sign": {"agree": 5, "disagree": 0}, "on_each_pair's_order": {"agree": 10, "disagree": 0}}, "PBEsol against r²SCAN+rVV10": {"on_each_member's_sign": {"agree": 5, "disagree": 0}, "on_each_pair's_order": {"agree": 10, "disagree": 0}, "mean_difference": -3.92, "mean_absolute_difference_as_percent_of_the_mean_size": 7.0, "mean_absolute_difference_in_changes_between_members_as_percent_of_their_mean_size": 12.3}, "LDA against r²SCAN+rVV10": {"on_each_member's_sign": {"agree": 5, "disagree": 0}, "on_each_pair's_order": {"agree": 10, "disagree": 0}, "mean_difference": -6.64, "mean_absolute_difference_as_percent_of_the_mean_size": 11.8, "mean_absolute_difference_in_changes_between_members_as_percent_of_their_mean_size": 11.0}, "HSE06 against r²SCAN+rVV10": {"on_each_member's_sign": {"agree": 5, "disagree": 0}, "on_each_pair's_order": {"agree": 10, "disagree": 0}, "mean_difference": -4.88, "mean_absolute_difference_as_percent_of_the_mean_size": 8.7, "mean_absolute_difference_in_changes_between_members_as_percent_of_their_mean_size": 11.0}, "r²SCAN against r²SCAN+rVV10": {"on_each_member's_sign": {"agree": 4, "disagree": 0}, "on_each_pair's_order": {"agree": 6, "disagree": 0}, "mean_difference": -1.1, "mean_absolute_difference_as_percent_of_the_mean_size": 2.0, "mean_absolute_difference_in_changes_between_members_as_percent_of_their_mean_size": 1.5}}}, {"quantity": "the barrier to uniform reversal across the cation planes, in meV per formula unit", "methods_and_checks": ["DFT, from structures that the learned potential PET-MAD proposed. Each semilocal functional has its own relaxations, and any other method is a single point on those of r²SCAN+rVV10. A barrier is its top over the starting state, so it leaves out the larger climb from any lower structure on the way. Barriers have no measured values. The nearest checks against measurements follow, for r²SCAN+rVV10. The steepest slope of a uniform reversal's energy against its polarisation, on the route where it's least, against the coercive fields along c of (111) HfO2 films with Ce, Y or Zr: 7.7 times as large on 5 values (mark 50%). This missed our marks. Films switch by nuclei and moving walls."], "members": [{"member": "Hf0.5Zr0.5O2", "r²SCAN+rVV10": 145.7, "r²SCAN": 157.4, "PBEsol": 148.1, "LDA": 145.0, "HSE06": 174.7}, {"member": "HfO2", "r²SCAN+rVV10": 161.9, "r²SCAN": 173.5, "PBEsol": 163.8, "LDA": 160.9, "HSE06": 190.7}, {"member": "ZrO2", "r²SCAN+rVV10": 128.0, "r²SCAN": 139.6, "PBEsol": 132.7, "LDA": 130.2, "HSE06": 159.2}, {"member": "Hf0.75Zr0.25O2", "r²SCAN+rVV10": 152.0, "r²SCAN": 163.7, "PBEsol": 154.8, "LDA": 152.0, "HSE06": 181.7}, {"member": "Hf0.25Zr0.75O2", "r²SCAN+rVV10": 135.2, "r²SCAN": 146.5, "PBEsol": 139.1, "LDA": 136.6, "HSE06": 165.7}], "agreement": {"margin": 2.0, "all methods": {"on_each_member's_sign": {"agree": 5, "disagree": 0}, "on_each_pair's_order": {"agree": 10, "disagree": 0}}, "r²SCAN against r²SCAN+rVV10": {"on_each_member's_sign": {"agree": 5, "disagree": 0}, "on_each_pair's_order": {"agree": 10, "disagree": 0}, "mean_difference": 11.6, "mean_absolute_difference_as_percent_of_the_mean_size": 8.0, "mean_absolute_difference_in_changes_between_members_as_percent_of_their_mean_size": 1.1}, "PBEsol against r²SCAN+rVV10": {"on_each_member's_sign": {"agree": 5, "disagree": 0}, "on_each_pair's_order": {"agree": 10, "disagree": 0}, "mean_difference": 3.14, "mean_absolute_difference_as_percent_of_the_mean_size": 2.2, "mean_absolute_difference_in_changes_between_members_as_percent_of_their_mean_size": 8.4}, "LDA against r²SCAN+rVV10": {"on_each_member's_sign": {"agree": 5, "disagree": 0}, "on_each_pair's_order": {"agree": 10, "disagree": 0}, "mean_difference": 0.38, "mean_absolute_difference_as_percent_of_the_mean_size": 0.7, "mean_absolute_difference_in_changes_between_members_as_percent_of_their_mean_size": 10.0}, "HSE06 against r²SCAN+rVV10": {"on_each_member's_sign": {"agree": 5, "disagree": 0}, "on_each_pair's_order": {"agree": 10, "disagree": 0}, "mean_difference": 29.8, "mean_absolute_difference_as_percent_of_the_mean_size": 20.6, "mean_absolute_difference_in_changes_between_members_as_percent_of_their_mean_size": 7.4}}}, {"quantity": "the barrier on the lowest free path found, in meV per formula unit", "methods_and_checks": ["DFT, from structures that the learned potential PET-MAD proposed. Each semilocal functional has its own relaxations, and any other method is a single point on those of r²SCAN+rVV10. A barrier is its top over the starting state, so it leaves out the larger climb from any lower structure on the way. On a free path the rows of atoms needn't reverse in step, so its barrier depends on the cell's size. The main method is r²SCAN+rVV10. The other methods have only the saddle that is highest in the main one. Barriers have no measured values. The nearest checks against measurements follow, for r²SCAN+rVV10. The steepest slope of a uniform reversal's energy against its polarisation, on the route where it's least, against the coercive fields along c of (111) HfO2 films with Ce, Y or Zr: 7.7 times as large on 5 values (mark 50%). This missed our marks. Films switch by nuclei and moving walls."], "members": [{"member": "Hf0.5Zr0.5O2", "r²SCAN+rVV10": 45.4, "r²SCAN": 45.2, "PBEsol": 42.3, "LDA": 37.8, "HSE06": 41.9}, {"member": "HfO2", "r²SCAN+rVV10": 56.1, "r²SCAN": 60.5, "PBEsol": 55.0, "LDA": 54.6, "HSE06": 65.8}, {"member": "ZrO2", "note": "Its own record lists a doubt. r²SCAN+rVV10 found no saddle near the free path's top, which was only relaxed across PET-MAD's path, and wasn't relaxed in other functionals.", "r²SCAN+rVV10": 28.5, "HSE06": 26.8}, {"member": "Hf0.75Zr0.25O2", "r²SCAN+rVV10": 51.6, "r²SCAN": 55.5, "PBEsol": 51.3, "LDA": 50.9, "HSE06": 62.5}, {"member": "Hf0.25Zr0.75O2", "r²SCAN+rVV10": 34.8, "r²SCAN": 33.0, "PBEsol": 32.2, "LDA": 29.4, "HSE06": 31.5}], "agreement": {"margin": 2.0, "all methods": {"on_each_member's_sign": {"agree": 5, "disagree": 0}, "on_each_pair's_order": {"agree": 10, "disagree": 0}}, "HSE06 against r²SCAN+rVV10": {"on_each_member's_sign": {"agree": 5, "disagree": 0}, "on_each_pair's_order": {"agree": 10, "disagree": 0}, "mean_difference": 2.42, "mean_absolute_difference_as_percent_of_the_mean_size": 13.4, "mean_absolute_difference_in_changes_between_members_as_percent_of_their_mean_size": 58.1}, "r²SCAN against r²SCAN+rVV10": {"on_each_member's_sign": {"agree": 4, "disagree": 0}, "on_each_pair's_order": {"agree": 6, "disagree": 0}, "mean_difference": 1.58, "mean_absolute_difference_as_percent_of_the_mean_size": 5.5, "mean_absolute_difference_in_changes_between_members_as_percent_of_their_mean_size": 32.4}, "PBEsol against r²SCAN+rVV10": {"on_each_member's_sign": {"agree": 4, "disagree": 0}, "on_each_pair's_order": {"agree": 6, "disagree": 0}, "mean_difference": -1.78, "mean_absolute_difference_as_percent_of_the_mean_size": 3.8, "mean_absolute_difference_in_changes_between_members_as_percent_of_their_mean_size": 14.1}, "LDA against r²SCAN+rVV10": {"on_each_member's_sign": {"agree": 4, "disagree": 0}, "on_each_pair's_order": {"agree": 6, "disagree": 0}, "mean_difference": -3.8, "mean_absolute_difference_as_percent_of_the_mean_size": 8.1, "mean_absolute_difference_in_changes_between_members_as_percent_of_their_mean_size": 35.1}}}, {"quantity": "the polarisation that reverses by the tetragonal structure, in μC/cm²", "methods_and_checks": ["DFT, from structures that the learned potential PET-MAD proposed. Each semilocal functional has its own relaxations, and any other method is a single point on those of r²SCAN+rVV10. The nearest checks against measurements follow, for r²SCAN+rVV10. The polarisation by the tetragonal route, against spontaneous ones inferred from Y-doped HfO2 films: 12% off on 3 values (mark 20%). This met our marks. That polarisation, against √3 times the remanent one of (111) HfO2 films with Ce, Y or Zr: 2.1 times as large on 5 values (mark 20%); the changes are 46% off; 2 of 2 go the right way. This missed our marks. A remanent value counts only the part of a film that is polar and switches."], "members": [{"member": "Hf0.5Zr0.5O2", "r²SCAN+rVV10": 48.4, "r²SCAN": 46.8, "PBEsol": 49.2, "LDA": 51.0}, {"member": "HfO2", "r²SCAN+rVV10": 49.3, "r²SCAN": 47.4, "PBEsol": 49.5, "LDA": 51.8}, {"member": "ZrO2", "r²SCAN+rVV10": 48.0, "r²SCAN": 46.2, "PBEsol": 48.8, "LDA": 50.3}, {"member": "Hf0.75Zr0.25O2", "r²SCAN+rVV10": 49.1, "r²SCAN": 47.5, "PBEsol": 49.7, "LDA": 51.8}, {"member": "Hf0.25Zr0.75O2", "r²SCAN+rVV10": 48.3, "r²SCAN": 46.5, "PBEsol": 49.0, "LDA": 50.7}], "agreement": {"margin": 0.3, "all methods": {"on_each_member's_sign": {"agree": 5, "disagree": 0}, "on_each_pair's_order": {"agree": 6, "disagree": 0, "too_close_to_tell": 4}}, "r²SCAN against r²SCAN+rVV10": {"on_each_member's_sign": {"agree": 5, "disagree": 0}, "on_each_pair's_order": {"agree": 7, "disagree": 0, "too_close_to_tell": 3}, "mean_difference": -1.74, "mean_absolute_difference_as_percent_of_the_mean_size": 3.6, "mean_absolute_difference_in_changes_between_members_as_percent_of_their_mean_size": 23.5}, "PBEsol against r²SCAN+rVV10": {"on_each_member's_sign": {"agree": 5, "disagree": 0}, "on_each_pair's_order": {"agree": 6, "disagree": 0, "too_close_to_tell": 4}, "mean_difference": 0.62, "mean_absolute_difference_as_percent_of_the_mean_size": 1.3, "mean_absolute_difference_in_changes_between_members_as_percent_of_their_mean_size": 41.2}, "LDA against r²SCAN+rVV10": {"on_each_member's_sign": {"agree": 5, "disagree": 0}, "on_each_pair's_order": {"agree": 7, "disagree": 0, "too_close_to_tell": 3}, "mean_difference": 2.5, "mean_absolute_difference_as_percent_of_the_mean_size": 5.1, "mean_absolute_difference_in_changes_between_members_as_percent_of_their_mean_size": 29.4}}}, {"quantity": "the polarisation that reverses across the cation planes, in μC/cm²", "methods_and_checks": ["DFT, from structures that the learned potential PET-MAD proposed. Each semilocal functional has its own relaxations, and any other method is a single point on those of r²SCAN+rVV10. The nearest checks against measurements follow, for r²SCAN+rVV10. The polarisation by the tetragonal route, against spontaneous ones inferred from Y-doped HfO2 films: 12% off on 3 values (mark 20%). This met our marks. That polarisation, against √3 times the remanent one of (111) HfO2 films with Ce, Y or Zr: 2.1 times as large on 5 values (mark 20%); the changes are 46% off; 2 of 2 go the right way. This missed our marks. A remanent value counts only the part of a film that is polar and switches."], "members": [{"member": "Hf0.5Zr0.5O2", "r²SCAN+rVV10": 65.2, "r²SCAN": 66.4, "PBEsol": 65.1, "LDA": 65.0}, {"member": "HfO2", "r²SCAN+rVV10": 65.7, "r²SCAN": 67.1, "PBEsol": 65.7, "LDA": 65.4}, {"member": "ZrO2", "r²SCAN+rVV10": 64.5, "r²SCAN": 65.9, "PBEsol": 64.6, "LDA": 64.6}, {"member": "Hf0.75Zr0.25O2", "r²SCAN+rVV10": 65.5, "r²SCAN": 66.6, "PBEsol": 65.3, "LDA": 65.1}, {"member": "Hf0.25Zr0.75O2", "r²SCAN+rVV10": 64.8, "r²SCAN": 66.0, "PBEsol": 64.7, "LDA": 64.7}], "agreement": {"margin": 0.3, "all methods": {"on_each_member's_sign": {"agree": 5, "disagree": 0}, "on_each_pair's_order": {"agree": 6, "disagree": 0, "too_close_to_tell": 4}}, "r²SCAN against r²SCAN+rVV10": {"on_each_member's_sign": {"agree": 5, "disagree": 0}, "on_each_pair's_order": {"agree": 7, "disagree": 0, "too_close_to_tell": 3}, "mean_difference": 1.26, "mean_absolute_difference_as_percent_of_the_mean_size": 1.9, "mean_absolute_difference_in_changes_between_members_as_percent_of_their_mean_size": 25.8}, "PBEsol against r²SCAN+rVV10": {"on_each_member's_sign": {"agree": 5, "disagree": 0}, "on_each_pair's_order": {"agree": 7, "disagree": 0, "too_close_to_tell": 3}, "mean_difference": -0.06, "mean_absolute_difference_as_percent_of_the_mean_size": 0.2, "mean_absolute_difference_in_changes_between_members_as_percent_of_their_mean_size": 22.6}, "LDA against r²SCAN+rVV10": {"on_each_member's_sign": {"agree": 5, "disagree": 0}, "on_each_pair's_order": {"agree": 6, "disagree": 0, "too_close_to_tell": 4}, "mean_difference": -0.18, "mean_absolute_difference_as_percent_of_the_mean_size": 0.3, "mean_absolute_difference_in_changes_between_members_as_percent_of_their_mean_size": 38.7}}}]}